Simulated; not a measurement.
{"formula": "Ba3In2P4", "space_group": "C2/c", "property": "point defect", "of": {"defect": "In vacancy"}, "method": {"name": "HSE06 supercell at one k-point, with the atoms held where r²SCAN+rVV10 left them after a search in PBEsol, and corrected for its size", "program": "VASP 6.6.1, with our DFT code for the band gap and the permittivities, and pydefect 0.10.1 for the correction"}, "notes": ["Charges from +3 to −3 were calculated, in a supercell of 54 atoms whose images lie 10.9 Å apart. There, at one mean-value k-point, away from Γ, VASP relaxed 51 defect structures with PBEsol, and then, with r²SCAN+rVV10, the best at each charge that the defect held. A relaxation stops, often at its first step in the second functional, once it is predicted to gain under 4 meV more in the first or 8 meV in the second, and that gain is counted. One that runs out of steps may have up to 50 meV left. The size correction (after Kumagai and Oba) uses a static permittivity of 16 to 21 by axis.", "At a charge of −1 or above, the vacancy's holes can bond the anions around it in many ways. So further starting structures brought those anions together, or moved one towards the empty site. The most promising new structures, if any, were also relaxed in r²SCAN+rVV10, and count where it finds them clearly lower. A still lower one isn't ruled out.", "The remaining notes are on the crystal's structure and ground state.", "The gap in r²SCAN+rVV10 is typically 20 to 30% too narrow, by our tests."], "caution": "Some of these results are doubtful; see the notes after them.", "structure": {"cell": {"a": 14.012, "b": 10.871, "c": 7.07, "beta": 90.14}, "sites": [["Ba", "4e", 0, 0.0989, 0.25], ["Ba", "8f", 0.1225, 0.3705, 0.5438], ["In", "8f", 0.2037, 0.1224, 0.9158], ["P", "8f", 0.1162, 0.3253, 0.027], ["P", "8f", 0.1581, 0.0854, 0.568]], "relaxed_in": "r²SCAN+rVV10", "starting_structure": "a calculated one from the Materials Project"}, "values": {"host_band_gap_eV": 1.82, "stable_charges": [3, 1, -1, -3], "further_charges_may_be_stable": true, "transition_levels": [{"charges": "+3/+1", "above_valence_band_eV": 0.3, "below_conduction_band_eV": 1.52}, {"charges": "+1/-1", "above_valence_band_eV": 0.84, "below_conduction_band_eV": 0.98}, {"charges": "-1/-3", "above_valence_band_eV": 1.09, "below_conduction_band_eV": 0.73}]}, "ground_state": {"method": "r²SCAN+rVV10", "program": "our DFT code", "energy_above_hull_meV_per_atom": 0, "magnetic_order": "none"}, "notes_on_the_results": {"notes": ["VASP then ran HSE06 on eight of the defect's structures and on the perfect cell, with the atoms held. Those are the states that were stable in r²SCAN or might become so, and the hybrid hasn't tested any other charge. The valence-band top is the perfect cell's highest level, moved by r²SCAN's step from its k-point to the true top, and the gap of 1.8 eV is HSE06's by our DFT code.", "As the Fermi level rises through the gap, the defect's charge goes from +3 to +1, then −1, then −3. (+3/+1) lies 0.30 eV above the valence-band top and 1.52 eV below the conduction-band bottom. It takes more than one electron at once (negative U), and there the charge +2 lies 0.11 eV higher. (+1/−1) lies 0.84 eV above the valence-band top and 0.98 eV below the conduction-band bottom. It takes more than one electron at once, but there the charge 0 lies 0.07 eV higher, so near that a negative U isn't shown. (−1/−3) lies 1.09 eV above the valence-band top and 0.73 eV below the conduction-band bottom. It takes more than one electron at once (negative U), and there the charge −2 lies 0.45 eV higher.", "Counting from the valence-band top, the study from r²SCAN+rVV10's energies, in the same gap, has (+3/+1) at 0.24 eV; (+1/−1) at 0.75 eV; (−1/−3) at 1.03 eV.", "At a charge of −3, its 4 nearest P (at first 2.57 to 2.64 Å away) move by up to 0.4 Å outwards and 0.1 Å inwards. At a charge of −1, one P atom nearby moves 2.3 Å, into the empty site, and then has 2 P at 2.23 Å. At a charge of +1, one P atom nearby moves 2.1 Å, into the empty site, and then has 2 P at 2.23 Å. At a charge of +3, one P atom nearby moves 2.5 Å, into the empty site, and then has 3 P at 2.23 to 2.28 Å.", "At a charge of +3 it has in effect become P on In's site beside a vacancy of P. No barrier to that change was calculated, so a plain vacancy may persist, with other levels. Only the nearest neighbours are listed, so longer bonds may be left out.", "The remaining notes are on the crystal's structure and ground state.", "Learned potentials relaxed some other structures of this formula and put them higher, and DFT didn't calculate them, so one may still be lower."], "on_the_method": {"known_error": "This sort of defect wasn't checked systematically, but donors' levels deeper than 0.1 eV were 0.3 eV from measured ones on average, and anion vacancies' 0.5 eV."}}, "run_times": {"this_property": ["Our DFT code, r²SCAN single point (18 atoms, 24 k-points): 9 s on 4 vCPUs (AMD EPYC).", "Our DFT code, r²SCAN single point (18 atoms, 90 k-points): 9 s on 16 vCPUs (AMD EPYC).", "Our DFT code, r²SCAN single point with band energies, 3 runs (18 atoms, 24 k-points): from 9 s (bands at 15 k-points) to 17 s (bands at 58 k-points) on 16 vCPUs (AMD EPYC), summing to 36 s.", "Our DFT code, HSE06 single point with band energies (18 atoms, 30 k-points, bands at 3 k-points): 4.6 min on 32 vCPUs (AMD EPYC).", "Our DFT code, r²SCAN single point with band energies (18 atoms, 36 k-points, bands at 4 k-points): 23 s on 4 vCPUs (AMD EPYC).", "Our DFT code, r²SCAN DFPT Γ-point phonons, permittivity and Born charges with their ground state (18 atoms, 30 k-points, further k-points of its own for the field's response): 2.4 min on 16 vCPUs (AMD EPYC).", "pydefect, finite-size charge corrections, 73 runs: 2 to 4 s each on 4 vCPUs, summing to 3.0 min.", "Its runs, timed or not, include those on the perfect crystal, and the semilocal search for the defect's structures."]}}